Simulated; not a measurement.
{"formula": "Hf4Ni2AsP", "space_group": "Pm", "property": "Bader charges", "method": {"name": "r²SCAN, with Bader's analysis of the density", "program": "our DFT code", "known_error": "In our tests on over 100 crystals, our DFT code's and VASP's mean charges of an element differed by 0.01 e in the median, and by about 0.3 e at most, in perchlorates, where our DFT code's match a calculation with all the electrons."}, "notes": ["Sites are numbered by element in the order of the structure's list, and are given only where an element's atoms differ by 0.05 e or more.", "A Bader charge is not an oxidation state: in a salt it's usually smaller, and in an alloy it also counts how the atoms share the space.", "Our own script averages the atoms' charges, and gives any maximum of the density on a bond between two like atoms of a non-metal or metalloid to those atoms.", "Electrons between the atoms, as in an electride, count as an atom's unless the density has a maximum there.", "The values leave out spin–orbit coupling."], "values": {"mean_charges_e": {"Hf": 1.52, "Ni": -1.43, "As": -1.55, "P": -1.69}, "charges_of_unlike_sites_e": {"Hf1": 1.54, "Hf2": 1.52, "Hf3": 1.47, "Hf4": 1.56}, "mean_basin_volumes_Å3": {"Hf": 14.4, "Ni": 17.3, "As": 20.9, "P": 19.5}}, "structure": {"cell": {"a": 5.204, "b": 3.611, "c": 7.476, "beta": 109.44}, "sites": [["Hf", "1a", 0, 0, 0], ["Hf", "1a", 0.4937, 0, 0.503], ["Hf", "1b", 0.0727, 0.5, 0.6577], ["Hf", "1b", 0.5492, 0.5, 0.1369], ["Ni", "1a", 0.4291, 0, 0.8655], ["Ni", "1b", 0.1486, 0.5, 0.2781], ["As", "1a", 0.9171, 0, 0.365], ["P", "1b", 0.6411, 0.5, 0.7836]], "relaxed_in": "r²SCAN", "starting_structure": "a calculated one from the Open Quantum Materials Database"}, "ground_state": {"method": "r²SCAN", "program": "our DFT code", "energy_above_hull_meV_per_atom": 3, "magnetic_order": "none"}, "run_times": {"this_property": ["Our DFT code, r²SCAN single point with Bader charges (8 atoms, 672 k-points): 30 s on 16 vCPUs (AMD EPYC)."]}}